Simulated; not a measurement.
{"formula": "HgSeCl", "space_group": "P-1", "property": "one free layer's structure and bands, and the energy to peel it off the crystal", "method": {"name": "r²SCAN+rVV10, with HSE06 for the gap that is marked so", "program": "dft", "known_error": "In our tests its exfoliation energies lay within the wide scatter of measurements for three crystals and 35% under the one measurement for a fourth, the gaps of 11 monolayers were on average a fifth narrower than tunnelling spectra give on a substrate (which itself narrows them), and the ionisation energies of three dichalcogenides were within 0.15 eV of the usual values on a substrate, so that with the narrow gaps their affinities came out 0.4 to 0.6 eV too large, while wide-gap BN's ionisation energy was 1.5 eV too small. Those tests were all without HSE06."}, "notes": ["Energies are for each Å² that the layer has in the crystal.", "Here k is in the reciprocal vectors of the layer's cell.", "The layer's other figures leave out spin–orbit coupling.", "The shortest contact between the crystal's layers is Se–Cl.", "The layer was relaxed with about 14 Å of vacuum between its images, keeping its symmetry, and wasn't tested for distortions or unstable vibrations. Its cell is converged to about 0.3% by its stress, with any steps made between relaxations in fixed cells.", "The space group and the ground state are the bulk crystal's, as are the sizes of the errors in the later notes, though their warnings about the method hold for the layer too."], "caution": "Some of these results are doubtful; see the notes after them.", "values": {"exfoliation_energy_meV_per_Å2": 25.0, "exfoliation_energy_meV_per_atom": 123, "exfoliation_energy_without_relaxing_the_layer_meV_per_Å2": 31.3, "layer_band_gap_eV": 1.41, "layer_gap_is_direct": null, "layer_least_direct_gap_eV": 1.42, "layer_least_direct_gap_at": "a point near k = (0.01, 0.11)", "layer_band_gap_hse06_eV": 2.03, "layer_band_gap_with_spin_orbit_eV": 1.4, "layer_ionisation_energy_eV": 5.35, "layer_electron_affinity_eV": 3.93, "layer_magnetic_order": "none", "layer_thickness_between_outermost_nuclei_Å": 3.31, "layer_strain_when_freed_percent": {"least": -4.9, "greatest": 1.5}, "layer_spacing_in_the_crystal_Å": 5.48, "shortest_contact_between_layers_Å": 3.25}, "structure": {"free_layer": {"layer_group_in_its_standard_setting": "p-1", "cell": {"a": 4.144, "b": 6.895, "gamma": 96.02}, "columns": ["element", "x", "y", "height_Å"], "atoms": [["Hg", 0.8559, 0.2, -1.058], ["Hg", 0.1441, 0.8, 1.058], ["Se", 0.4669, 0.4538, -1.137], ["Se", 0.5331, 0.5462, 1.137], ["Cl", 0.1078, 0.9093, -1.656], ["Cl", 0.8922, 0.0907, 1.656]], "relaxed_in": "r²SCAN+rVV10"}, "bulk_crystal": {"cell": {"a": 4.212, "b": 5.825, "c": 6.998, "alpha": 83.5, "beta": 87.72, "gamma": 71.03}, "sites": [["Hg", "2i", 0.0611, 0.2977, 0.2888], ["Se", "2i", 0.4104, 0.7086, 0.9348], ["Cl", "2i", 0.1699, 0.2067, 0.6419]], "relaxed_in": "r²SCAN+rVV10", "starting_structure": "a calculated one from the Alexandria database"}}, "ground_state": {"method": "r²SCAN+rVV10", "program": "dft", "energy_above_hull_meV_per_atom": 61, "magnetic_order": "none"}, "notes_on_the_results": {"notes": ["The layer's gap comes out indirect, with its valence top at Γ and its conduction bottom at a point near k = (0.02, 0.13), but by under 0.1 eV, too little for the method to settle.", "In HSE06, by the DFT code, at the same positions and without spin–orbit coupling, the layer's gap is 2.03 eV, direct or nearly so. The crystal's gap in HSE06 is 1.37 eV.", "In the DFT code's r²SCAN+rVV10, the layer's gap is 1.40 eV with spin–orbit coupling and 1.41 eV without.", "The remaining notes are on the crystal's structure and ground state.", "At its size, the gap in r²SCAN+rVV10 is typically 20 to 40% too narrow, by our tests, and can be under half the real one."]}, "run_times": {"this_property": ["r²SCAN+rVV10 single point, 7 runs (6 atoms, 280 k-points): 4 to 21 s each on 16 vCPUs, summing to 74 s.", "r²SCAN+rVV10 single point, 3 runs (6 atoms, cell with vacuum): from 5 s (18 k-points) to 24 s (24 k-points) on 4 vCPUs, summing to 47 s.", "r²SCAN+rVV10 relaxation in a fixed cell, 8 runs (6 atoms, 40 k-points, cell with vacuum): from 7 s (5 steps) to 30 s (6 steps) on 16 vCPUs, summing to 1.7 min.", "r²SCAN+rVV10 single point with band energies, 6 runs (6 atoms, cell with vacuum): from 5 s (20 k-points, bands at 79 k-points) to 16 s (24 k-points, bands at 79 k-points) on 16 vCPUs, summing to 60 s.", "HSE06 single point with band energies (6 atoms, 30 k-points, bands at 6 k-points): 43 s on 32 vCPUs (Intel Xeon).", "HSE06 single point with band energies (6 atoms, 112 k-points, bands at 3 k-points): 34 s on 16 vCPUs (Intel Xeon).", "r²SCAN+rVV10+SOC single point with band energies (6 atoms, 18 k-points, bands at 15 k-points, cell with vacuum): 32 s on 16 vCPUs (Intel Xeon).", "Together these used 1.8 vCPU-hours."]}}